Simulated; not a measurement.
{"formula": "VCl4", "space_group": "P-1", "property": "orbital make-up of the electronic states", "method": {"name": "r²SCAN+U+rVV10 (U = 1 eV on V), with Löwdin's projections of the states", "program": "our DFT code", "known_error": "In our tests on eleven compounds of Cr to Ni, VASP's U, which acts on other orbitals than our DFT code's, gave the d states 1 to 9 points more of the valence edge, in one made the lowest empty state another band's, and moved the d states' centre up by up to 0.4 eV and the anion's p down by up to 0.6 in the five where those were compared, while another choice of orbitals often changes a share by 10 to 60% of itself."}, "notes": ["Our DFT code projects the states on free atoms' orbitals, made orthogonal by Löwdin's method, and our own script averages over energy, so counts and shares are approximate.", "A shell's centre is the mean energy of the middle 80% of its filled states, over all its element's atoms, and its marks are the means around their 10% and 90% points. Its count includes its share of the bonds, so a formally empty shell has one too.", "Energies are from the valence-band top, and states are counted down to −17 eV. A shell may have gaps between its marks, so its centre is a mean and needn't be a level. Weight in a distant band can pull a mark far out, and the centre too.", "The U lowers the filled states of the shell that it acts on and raises the empty ones, so these figures depend on its size.", "The shares of the highest filled and the lowest empty state are means over any states that are degenerate with them. Those within 0.3 eV can differ, since a flatter band nearby can outweigh that state.", "The rest of the states lies in shells that aren't named, such as most elements' outer s, or in no orbital, as between the atoms. Most metals' empty p shells aren't projected on, so their neighbours' counts and shares take in part of that weight.", "The remaining notes are on the crystal's structure and ground state.", "In our tests on five chlorides and bromides, the gap in r²SCAN with a U was up to 1.5 eV too narrow.", "r²SCAN+U+rVV10 can choose the wrong magnetic order, or give one to a crystal that really has none.", "A U can give moments to a compound with one d electron that really has none, as it does the metal SrVO₃, and VO₂, whose ions really pair."], "caution": "The crystal's structure or ground state is in some doubt; see the notes after the results.", "structure": {"cell": {"a": 6.312, "b": 9.507, "c": 9.526, "alpha": 77.79, "beta": 89.43, "gamma": 89.59}, "sites": [["V", "2i", 0.0769, 0.2505, 0.1326], ["V", "2i", 0.4212, 0.2481, 0.6328], ["Cl", "2i", 0.0656, 0.0669, 0.3067], ["Cl", "2i", 0.0765, 0.5706, 0.8047], ["Cl", "2i", 0.084, 0.81, 0.0419], ["Cl", "2i", 0.1024, 0.3083, 0.5723], ["Cl", "2i", 0.3966, 0.3133, 0.0769], ["Cl", "2i", 0.4182, 0.5789, 0.3026], ["Cl", "2i", 0.427, 0.8078, 0.5495], ["Cl", "2i", 0.4295, 0.0711, 0.8134]], "relaxed_in": "r²SCAN+U+rVV10 (U = 1 eV on V)", "starting_structure": "a calculated one from the Materials Project"}, "values": {"filled_shells": {"V 3d": {"electrons_per_atom": 3.4, "centre_eV": -3.31, "lower_mark_eV": null, "upper_mark_eV": -0.4}, "Cl 3p": {"electrons_per_atom": 5.3, "centre_eV": -3.06, "lower_mark_eV": -4.3, "upper_mark_eV": -1.9}}, "shares_within_0.3_eV_of_the_valence_band_top_percent": {"V 3d": 54, "Cl 3p": 45, "the rest": 1}, "shares_within_0.3_eV_of_the_conduction_band_bottom_percent": {"V 3d": 70, "Cl 3p": 28, "the rest": 1}, "shares_of_the_highest_filled_state_percent": {"V 3d": 50, "Cl 3p": 49, "the rest": 1}, "shares_of_the_lowest_empty_state_percent": {"V 3d": 73, "Cl 3p": 25, "the rest": 2}, "other_spins_edge_below_the_valence_band_top_eV": 1.69, "other_spins_edge_above_the_conduction_band_bottom_eV": 0.89, "top_and_bottom_have_opposite_spins": false}, "ground_state": {"method": "r²SCAN+U+rVV10", "program": "our DFT code", "energy_above_hull_meV_per_atom": 13, "magnetic_order": "ferromagnetic", "kind_of_order_is_decided_in_this_method": false}, "notes_on_the_results": {"notes": ["Part of V 3d lies far down, among the s bands, which pull its lower mark down to −6.4 eV, so that isn't given as a value.", "The remaining notes are on the crystal's structure and ground state.", "The crystal lies 13 meV per atom above another structure of this formula, one built by analogy with a form of NbCl₄, in space group P2/m.", "The magnetic order is undecided, since the lowest states are too close to rank with confidence.", "The gap depends on the order: in r²SCAN+U+rVV10 and on the same k-points, another state, with opposed spins and no net moment, has a gap that is 0.10 eV wider.", "The electrons with a U may settle in several states, and this is the lowest that a search found in this cell."]}, "run_times": {"this_property": ["Our DFT code, r²SCAN+U+rVV10 single point with density of states (20 atoms, 80 k-points, 324-point k-mesh for the density of states, spin-polarised): 3.6 min on 16 vCPUs (AMD EPYC)."]}}